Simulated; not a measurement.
{"formula": "HfZrNi2Cu2In2", "space_group": "P-4m2", "property": "electric field gradients and quadrupole couplings", "method": {"name": "r²SCAN", "program": "our DFT code", "known_error": "In our tests on 74 crystals, 83 quadrupole couplings of various elements lay typically 10% from the measured ones, and within 25% four times in five, though small ones can be far off."}, "notes": ["The gradients are for atoms at rest. Vzz is the tensor's principal value of largest size. A coupling is the size of eQVzz/h, for the isotope's tabulated quadrupole moment Q (Stone, IAEA, INDC(NDS)-0833, 2021). A site's number counts its element's sites in the structure's order.", "Spin–orbit coupling is left out, which can move the gradients at and beside Hf and In. In our tests it moved some heavy elements' by next to nothing, and Bi's in Bi₂Se₃ by over half.", "The gradient at Ni is less sure than the known error says. In our repeats of gradients over 0.3 × 10²¹ V/m² that passed our other checks, our DFT code's and VASP's sizes differed by over a quarter at 17 of 48 sites of Ni and 12 of 44 of Ir, against 4% of all others."], "caution": "Some of these results are doubtful; see the notes after them.", "structure": {"cell": {"a": 4.454, "c": 6.311}, "sites": [["Hf", "1a", 0, 0, 0], ["Zr", "1c", 0.5, 0.5, 0.5], ["Ni", "2g", 0, 0.5, 0.2458], ["Cu", "2g", 0, 0.5, 0.7544], ["In", "1b", 0.5, 0.5, 0], ["In", "1d", 0, 0, 0.5]], "relaxed_in": "r²SCAN", "starting_structure": "a calculated one from the Open Quantum Materials Database"}, "values": {"sites": {"Hf": {"Vzz_1e21_V_per_m2": 1.28, "asymmetry": 0.0, "isotope": "177Hf", "quadrupole_coupling_size_MHz": 105, "highest_NQR_line_MHz": 22.4}, "Zr": {"Vzz_1e21_V_per_m2": -0.35, "asymmetry": 0.0, "isotope": "91Zr", "quadrupole_coupling_size_MHz": 1.5, "highest_NQR_line_MHz": 0.45}, "Ni": {"Vzz_1e21_V_per_m2": 0.25, "asymmetry": 0.86, "isotope": "61Ni", "quadrupole_coupling_size_MHz": 0.98, "highest_NQR_line_MHz": 0.547}, "Cu": {"Vzz_1e21_V_per_m2": 0.34, "asymmetry": 0.96, "Vzz_axis": "at right angles to c", "isotope": "63Cu", "quadrupole_coupling_size_MHz": 1.82, "highest_NQR_line_MHz": 1.04}, "In1": {"Vzz_1e21_V_per_m2": -0.61, "asymmetry": 0.0, "isotope": "115In", "quadrupole_coupling_size_MHz": 11.3, "highest_NQR_line_MHz": 1.88}, "In2": {"Vzz_1e21_V_per_m2": 0.82, "asymmetry": 0.0, "isotope": "115In", "quadrupole_coupling_size_MHz": 15.3, "highest_NQR_line_MHz": 2.55}}}, "ground_state": {"method": "r²SCAN", "program": "our DFT code", "energy_above_hull_meV_per_atom": 9, "magnetic_order": "none"}, "notes_on_the_results": {"notes": ["By Löwdin's projections, Cu's d orbitals hold 9.70 electrons, and dxy + dx²−y² − (dxz + dyz)/2 − dz² is +0.01, with z along the axis of Vzz. These counts move charge from anions to cations, so they compare only between sites with like neighbours, and to about 0.03 electron. A positive imbalance makes Vzz more positive, but uneven p orbitals, which aren't counted, often outweigh it.", "At Hf, Zr, Ni, In1 and In2, a coarser mesh of k-points may change the gradient by up to a quarter, or by 0.04 × 10²¹ V/m² where it is small.", "Where the asymmetry is near 1, Vzz's sign and axis say little."]}, "run_times": {"this_property": ["Our DFT code, r²SCAN single point with electric field gradients (8 atoms, 2,916 k-points): 30 s on 16 vCPUs (AMD EPYC).", "Our DFT code, r²SCAN single point with electric field gradients (8 atoms, 1,372 k-points): 56 s on 4 vCPUs (AMD EPYC).", "Our DFT code, r²SCAN single point (8 atoms, 720 k-points): 50 s on 4 vCPUs (AMD EPYC).", "Together these used 15 vCPU-minutes."]}}